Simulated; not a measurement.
{"formula": "Am2CrGa6", "space_group": "Fm-3m", "property": "optical response and colour of a metal", "method": {"name": "r²SCAN", "program": "dft", "known_error": "In our tests on 21 metals, its reflectance near 633 nm missed the measured one by 4 percentage points in the median, but by 19 to 28 in copper, TiN and AuAl₂, and in an earlier test by 38 in VN."}, "notes": ["The spectrum is that of independent particles, without local fields or spin–orbit coupling. The free electrons' damping isn't calculated, but taken as 0.1 eV. The transitions between bands are smeared by 0.1 eV, and their lifetimes, which would smooth peaks and dips, are left out.", "A reflectance is a flat surface's at normal incidence, and the colour is that of its mirror reflection in daylight. They and ε are means over polarisations. The film is free-standing and has that mean ε, and the sunlight is AM1.5G. The sphere is far smaller than the wavelength, and a value for a range is a mean over photon energy.", "These are the figures of the magnetic order that is given, and can change much with that order. The plasma energy and colour can be far off if the moments are false. Correlation, which makes the electrons of a narrow f band heavier, is left out, so the real plasma energies are probably lower. r²SCAN misplaces the f levels of Am, so the transitions from or to them are unreliable.", "The lowest plasmon is taken as the first energy at which ε₁ rises through zero with an ε₂ under 2, or under 5 if that zero is sharp. The strongest peak of energy loss can lie far higher. Over 8 eV ε₁ often grazes zero, so the plasmon can be many eV wide, and another zero could have counted. Its energy hasn't been tested against measurement.", "The remaining notes are on the crystal's structure and ground state.", "Nearly all the compounds of Am from which the hull is built are copies of like elements' compounds, so a missing competing phase is likelier than usual.", "r²SCAN puts the magnetic metals Cr, Fe and Co too low in energy beside many of their compounds, so one that has been made can seem unstable, most of all where that element is among its competing phases.", "A partly filled 5f shell has several states in r²SCAN, and a calculation can end in one that is up to 0.1 eV per atom above the lowest, with another gap and another ranking of the magnetic orders. In our tests, r²SCAN's volumes for metals with moments on americium ran from 4 to 15% too large. In our tests against measurement, r²SCAN bound trivalent americium too weakly, by about 0.8 eV for each Am atom, and tetravalent by 0.4. So it can make americium divalent where it really isn't.", "The ground state's moments on americium are the spins alone, without the orbital moments that spin–orbit coupling brings. In trivalent americium, the usual kind, the orbital moment cancels the spin, so americium may really have no moment.", "DFT can miss strong correlation in the 5f bands of americium, so the real states at the Fermi level may be quite different.", "r²SCAN can give a metal moments that are too large, or that the real one lacks, and can choose the wrong order."], "values": {"unscreened_plasma_energy_of_free_electrons_eV": 2.65, "lowest_plasmon_eV": 13.79, "interband_onset_eV": null, "reflectance_percent": {"450 nm": 49, "550 nm": 56, "633 nm": 56, "650 nm": 56}, "permittivity_at_633_nm": {"ε1": 1.5, "ε2": 24}, "interband_ε2": {"0.5 eV": 76, "0.75 eV": 30, "1 eV": 26, "1.25 eV": 28, "1.5 eV": 28, "2 eV": 23, "3 eV": 16, "5 eV": 9.6}, "colour_CIELAB": {"L*": 79, "a*": -2, "b*": 5, "C*": 5}, "sunlight_absorbed_by_an_opaque_piece_percent": 44, "daylight_through_a_10_nm_film_percent": 21, "absorption_of_a_small_sphere_in_water_um2_per_um3": {"400 to 700 nm": 14, "700 to 1350 nm": 4.3}, "mean_interband_ε2_from_800_to_2500_nm": 33}, "structure": {"cell": {"a": 8.907}, "sites": [["Am", "8c", 0.25, 0.25, 0.25], ["Cr", "4a", 0, 0, 0], ["Ga", "24e", 0.2887, 0, 0]], "relaxed_in": "r²SCAN", "starting_structure": "a calculated one, made by putting other elements into a structure from the Materials Project or the Crystallography Open Database, with its cell estimated from like compounds, by learned potentials and a fit to DFT's volumes"}, "ground_state": {"method": "r²SCAN", "program": "dft", "energy_above_hull_meV_per_atom": 9, "magnetic_order": "ferrimagnetic"}, "notes_on_the_results": {"notes": ["The mean ε₁ first rises through zero at 0.34 eV, but with an ε₂ of 76 that is too damped to count as a plasmon. The lowest zero that is sharp, or has little loss, is the plasmon at 13.79 eV.", "The mean ε₂ of the transitions between bands is already over 1 at 0.3 eV, the lowest energy that is looked at, so no onset is given. A clear window, in which it stays under 1 just above the plasmon, is looked for only where the plasmon lies under 5 eV.", "The absorption of a small sphere of it in water has no strong, clear peak between 0.5 and 5 eV, but rises to 54 μm² per μm³ by 5 eV. The sphere's plasmon needs ε₁ near −3.5 and a small ε₂.", "The remaining notes are on the crystal's structure and ground state.", "Spin–orbit coupling takes the ground state's density of states at the Fermi level from 0.42 to 0.51 per eV per atom."]}, "run_times": {"this_property": ["r²SCAN single point with independent-particle optics (9 atoms, 8×8×8 k-mesh, 81 empty bands, k·p interpolation between the k-points, spin-polarised): 13 min on 4 vCPUs (AMD EPYC)."]}}